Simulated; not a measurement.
{"formula": "C6H10GdN3O11P2", "space_group": "C2/c", "property": "magnetic ordering temperature, exchange couplings and magnons", "method": {"name": "r²SCAN+rVV10 fit to collinear orders' energies, with a classical Monte Carlo", "program": "The DFT code and UppASD 6.0.2", "known_error": "Our tests had too few crystals with such spins to give its error."}, "notes": ["These values belong to the calculated collinear order, which may well not be the real one, and another order would have others.", "The couplings are from the energies of collinear orders, with the relaxed crystal held. 12 runs were made, in cells of up to 132 atoms. The k-meshes have 12 to 18 points.", "The remaining notes are on the crystal's structure and ground state.", "The gap in r²SCAN+rVV10 is typically 20 to 30% too narrow, by our tests.", "r²SCAN+rVV10 can choose the wrong magnetic order, or give one to a crystal that really has none."], "caution": "The crystal's structure or ground state is in some doubt; see the notes after the results.", "structure": {"cell": {"a": 13.586, "b": 10.675, "c": 9.944, "beta": 107.94}, "sites": [["Gd", "4e", 0, 0.1365, 0.25], ["C", "8f", 0.1414, 0.237, 0.9252], ["C", "8f", 0.1785, 0.2548, 0.6972], ["C", "8f", 0.182, 0.2365, 0.083], ["P", "8f", 0.1539, 0.0989, 0.6198], ["O", "4e", 0, 0.5378, 0.25], ["O", "8f", 0.0638, 0.361, 0.3471], ["O", "8f", 0.0772, 0.0336, 0.6764], ["O", "8f", 0.1176, 0.2243, 0.1477], ["O", "8f", 0.127, 0.1139, 0.4621], ["O", "8f", 0.239, 0.4729, 0.3206], ["N", "4e", 0, 0.4227, 0.25], ["N", "8f", 0.2177, 0.2501, 0.8512], ["H", "8f", 0.0866, 0.315, 0.8952], ["H", "8f", 0.0975, 0.1501, 0.8927], ["H", "8f", 0.1071, 0.3096, 0.6658], ["H", "8f", 0.1829, 0.4354, 0.3502], ["H", "8f", 0.2349, 0.3027, 0.6576]], "relaxed_in": "r²SCAN+rVV10", "starting_structure": "a measured one from the Crystallography Open Database"}, "values": {"curie_temperature_K": null}, "ground_state": {"method": "r²SCAN+rVV10", "program": "dft", "energy_above_hull_meV_per_atom": 302, "magnetic_order": "ferromagnetic", "kind_of_order_is_decided_in_this_method": false}, "notes_on_the_results": {"notes": ["They are fitted to E = −Σ J e·e over pairs of unit vectors, so a positive J favours parallel spins. There are 4 couplings, out to 9.2 Å, which take in those of longer bonds. Of the couplings, 2 are too small to tell from none, and taken as none. The fit misses the energies by 0.00 meV per spin, where those energies span 0.00 meV per spin. The spins are Gd 7.0 μB, by the orders' net moments.", "No coupling reaches 0.01 meV, so its spins are as good as free, and there are no values.", "The remaining notes are on the crystal's structure and ground state.", "The magnetic order is undecided, since the lowest states are too close to rank with confidence."]}, "run_times": {"this_property": ["r²SCAN+rVV10 single point, 12 runs (spin-polarised): from 21 s (66 atoms, 18 k-points) to 63 s (132 atoms, 12 k-points) on 16 vCPUs (AMD EPYC), summing to 7.7 min."]}}